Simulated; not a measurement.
{"film": "amorphous Ga–Zn oxide (Ga:Zn = 5:1)", "defect": "one added H", "series": "Added H atoms in amorphous Ga–Zn oxide (Ga:Zn = 5:1), from site to site", "method": "Plane-wave PAW DFT in our DFT code, at the one k-point (¼, ¼, ¼) and at the film's own fixed lattice. r²SCAN found the structures, with the middle of a smooth cutoff at 330 eV in the searches and then at 540 eV. HSE06, DD-PBE0 and HISS are single points at those structures, at 510 eV. DD-PBE0 has 1/ε∞ = 0.309 of exact exchange, by the film's calculated ε∞, and HISS is a double range-separated hybrid. An even number of electrons was relaxed without spin, and then tested for a lower magnetic state in r²SCAN, but in the hybrids only at saddles with a narrow gap. \"HSE06, relaxed\" is no single point, but has each structure converged again in HSE06. At each charge DFT relaxed starting structures about the site, and for a full shell that stayed there a learned potential proposed more. The lowest form at the site was taken, which needn't be the lowest in the cell. Where hops were searched, it then settled, step by step, into any lower minimum that it reaches with its electrons kept, either over less than 0.2 eV or, if that minimum is no hop away, by a way no higher than its lowest hop. Values are for the settled form unless they say otherwise. H was searched throughout one sphere, of radius 3.5 Å about an O, so its forms lie at different places. At +1 it's a hydroxyl. At −1 it was searched as H⁻ on metal, and separately as a hydroxyl beside two electrons that metals trap within 4.2 Å of the H, and a level takes the lower of those in each method unless it says otherwise. That second search mostly began by drawing two metals together as the O between them made way. It had no learned potential, hops or settling, so how fast its form arises is unknown, and charge 0 wasn't started from it. A hop moves an O or H by over 1.5 Å to another site, or changes what an H is bonded to. It keeps any trapped electrons at every minimum and saddle on its way, and in r²SCAN has a barrier back of at least 0.15 eV. Its barrier is r²SCAN's highest saddle over the start, with no zero-point energy or correction for images. Where it has several, those within 0.1 eV of that one were tested too, and some lower ones, as where its prefactor is large. Its rate adds the waiting time over any of them that lengthens the wait by a quarter or more in some method. An untested one may still be the slowest. A rate is along that one way, and counts no time in any minimum but the start. A hop's end may fall further. A single hop may be undone, so these aren't the activation energies of diffusion. Climbing-image nudged elastic bands (NEBs) ran towards the likeliest neighbouring minima. A saddle was sought at each hump, and any that converged was relaxed down both sides, until saddles, or NEBs with no hump, joined the two ends, or a few rounds had run. The lowest hops found are given, with each sort of end in turn. Rates are from harmonic transition-state theory with quantum modes and no thermal expansion, times Skodje and Truhlar's tunnelling factor for a parabolic barrier. A prefactor is one saddle's rate divided by exp(−barrier/kT), so it includes the zero-point energy, which the barrier leaves out. Every method's rate has r²SCAN's prefactor, in which any other mode within 15 cm⁻¹ of zero counts as 15. The modes are the whole cell's, at the lower cutoff. Structures and charges are r²SCAN's. In, Ga and Zn count as bonded to O within 2.65, 2.35 and 2.5 Å, and to H within 2.45, 2.2 and 2.25. A bond to O is broken or made if it passes that by 0.15 Å on both sides. Coordinates are in Å from the O, the vacant site, the H or the middle of two H.", "film's_making": "The film is modelled by 8 cubic, periodic and stoichiometric cells of 174 atoms, with no surface and no hydrogen of their own. A learned potential cooled each from a melt, at 10 K/ps from 1,900 to 700 K, at no pressure. r²SCAN relaxed the cells to zero pressure, though a cube keeps a shear stress of about 1 GPa, and aged them: it put a vacancy (neutral, and +2) or a proton at each O, or a hydride beside each metal atom, relaxed, undid that and relaxed again, and kept any form that was over 0.04 eV lower with no O–O or metal–metal bond. A wider search can still find lower ones. A sputtered or ALD film isn't made so, and its structure may differ.", "known_errors": "At 34 sites r²SCAN's search was repeated with twice the effort and another seed. Of their 50 lowest barriers, 37 stayed within 0.05 eV. The rest moved by a median of 24%, and three several-fold, mostly as the defect began in another form. At the full cutoff and with opposite finite differences, 12 hops' r²SCAN prefactors moved by 0.08 of a decade (root mean square; 20%), but the harmonic approximation itself wasn't tested. Converged again in cells eight times as large, in r²SCAN at the lower cutoff, 61 barriers moved by 0.10 eV (root mean square; 12% of their mean), and most where the defect rearranges the film widely. Nine more had saddles whose filled level lay over r²SCAN's conduction edge or within 0.3 eV of it, and at least four of those ionised. Even with their electrons kept at the defect, the nine fell by 25% on average (17% in HSE06 at those structures), and two by over 75%. At the same structures, 31 r²SCAN barriers differed in VASP by 0.05 eV (root mean square; 6%). Against the RPA at the same structures, 36 barriers of defects with H were on average 12% lower in r²SCAN, and 7 to 8% in HSE06 and DD-PBE0, while HISS's scattered by 12%. For 24 of bare vacancies, the root mean square difference was 5% in HSE06 and DD-PBE0, 10% in r²SCAN and 14% in HISS. ", "lab_check": "We found no measurement of single hops in a film, or of H⁻'s, so only H⁺'s long-range diffusion was tested. For H⁺ in crystalline In₂O₃, HSE06's diffusivity at 450 °C was 6 times the measured one, within our bar of 30 times, but its activation energy was 44% (0.21 eV) too high, which misses our bar of 25%. In amorphous InGaZnO₄, HSE06's diffusivity (a geometric mean of eight cells) was off from four measured ones by a factor of 12 (from the logarithms' root mean square), within the bar of 30, being about 12 times too low at 100 °C and 19 times too high at 400. Its activation energy was 54% (0.44 eV) over the slope through those four, which misses the bar of 25%, and the other methods' were 46 to 68% over. The search was widened after the first comparison, in which HSE06 had a factor of 14 and 61%. The four are from one study, by way of a later paper's figure, of films rich in H whose ratio we took to be 1:1:1, and don't lie on one line: deuterium's slope up to 200 °C is 0.89 eV, and H's from 300 °C is 1.29. In crystalline ZnO, where we set no bar as measured slopes disagree, HSE06's diffusivity at 300 °C was about 85 times two measured ones, which traps may lower. Models of films' anneals and transistors' drift that were built on like calculations have missed their tests against measurements.", "cell": {"atoms": "Ga60 Zn12 O102", "side_Å": 12.83, "film's_density_g/cm³": 5.2}, "site": "cell 5, site 145, an O that was chosen at random, apart from its cell's others", "charges": [{"charge": "+1", "start": {"hydrogen_is": "a hydroxyl", "hydrogen": [{"nearest_O_Å": 0.972, "next_O_Å": 2.17, "between_those_O_Å": 2.9, "nearest_O's_metals": "Ga at 1.89 Å (4 O), Ga at 1.92 Å (4 O)", "Bader_charge_e": 0.62}]}, "search": "20 relaxations at neighbouring places, 26 NEBs and 31 saddles", "hops": [{"hop": "the proton moves to another O", "saddles_on_the_way": 1, "H_moves_Å": [2.23], "film's_change": {"furthest_move": "Ga by 1.40 Å", "move_over_0.5_Å": "2 Ga and 1 O", "bonds_broken": "3 Ga–O", "bonds_made": "3 Ga–O"}, "saddle": {"its_unstable_mode_moves_most": "H", "hydrogen": [{"nearest_O_Å": 1.229, "next_O_Å": 1.23, "between_those_O_Å": 2.42, "nearest_O's_metals": "Ga at 1.82 Å (4 O), Ga at 2.00 Å (5 O)", "Bader_charge_e": 0.63}], "atoms_within_3.5_Å_of_the_moving_H_xyz": "H 0.00 0.00 0.00; O -1.10 -0.50 -0.19; O 1.18 0.28 -0.21; Ga -0.07 -1.44 -1.63; O 0.97 -2.31 -0.38; Ga 1.90 1.31 1.14; Ga 2.52 -1.16 -0.31; O -0.84 -0.18 -2.75; Ga -2.46 -1.35 0.68; O 0.75 2.88 1.18; O -1.25 2.75 -1.07; O 1.88 0.14 2.64", "imaginary_wavenumber_cm⁻¹": 994}, "end": {"hydrogen_is": "a hydroxyl", "hydrogen": [{"nearest_O_Å": 0.983, "next_O_Å": 2.02, "between_those_O_Å": 2.98, "nearest_O's_metals": "Ga at 1.87 Å (5 O), Ga at 2.03 Å (5 O)", "Bader_charge_e": 0.63}]}, "end_over_the_start_eV": {"r²SCAN": 0.55, "HSE06": 0.54, "DD-PBE0": 0.53, "HISS": 0.54, "HSE06, relaxed": 0.54}, "barrier_eV": {"r²SCAN": 0.98, "HSE06": 1.02, "DD-PBE0": 1.07, "HISS": 1.15, "HSE06, relaxed": 1.03}, "barrier's_range_across_methods": {"eV": 0.17, "percent_of_their_mean": 16}, "zero-point_change_eV": -0.12, "rates": {"100 °C": {"prefactor_THz": 100.0, "log10_of_the_rate_per_second": {"r²SCAN": 0.8, "HSE06": 0.2, "DD-PBE0": -0.4, "HISS": -1.5, "HSE06, relaxed": 0.1}, "range_in_decades": 2.3, "H's_rate_over_D's": 5.3}, "250 °C": {"prefactor_THz": 24.0, "log10_of_the_rate_per_second": {"r²SCAN": 3.9, "HSE06": 3.5, "DD-PBE0": 3.1, "HISS": 2.3, "HSE06, relaxed": 3.5}, "range_in_decades": 1.6, "H's_rate_over_D's": 3.2}, "400 °C": {"prefactor_THz": 12.0, "log10_of_the_rate_per_second": {"r²SCAN": 5.7, "HSE06": 5.4, "DD-PBE0": 5.1, "HISS": 4.5, "HSE06, relaxed": 5.4}, "range_in_decades": 1.3, "H's_rate_over_D's": 2.5}}}, {"hop": "the proton moves to another O", "saddles_on_the_way": 1, "H_moves_Å": [3.5], "film's_change": {"furthest_move": "Ga by 1.09 Å", "move_over_0.5_Å": "2 Ga, 3 O and 1 Zn", "bonds_broken": "4 Ga–O and 1 Zn–O", "bonds_made": "4 Ga–O and 1 Zn–O"}, "saddle": {"its_unstable_mode_moves_most": "H", "hydrogen": [{"nearest_O_Å": 0.965, "next_O_Å": 1.91, "between_those_O_Å": 2.79, "nearest_O's_metals": "Ga at 1.81 Å (4 O), Zn at 1.98 Å (4 O)", "Bader_charge_e": 0.59}], "atoms_within_3.5_Å_of_the_moving_H_xyz": "H 0.00 0.00 0.00; O -0.57 0.14 0.77; O 0.18 -0.34 -1.87; Ga -1.81 -1.18 0.60; O 1.67 -1.50 0.42; Ga 1.44 1.00 -1.54; Zn -0.52 1.91 1.65; Ga 1.09 -1.94 -1.55; O -0.70 -2.71 0.32; O 2.40 1.90 -0.26; Ga 0.72 -2.55 1.61; O -0.20 3.11 0.24; O 0.20 2.17 -2.33; O -3.04 -0.96 -0.69; O 1.25 1.68 2.56; O 2.79 -1.00 -1.74", "imaginary_wavenumber_cm⁻¹": 405}, "end": {"hydrogen_is": "a hydroxyl", "hydrogen": [{"nearest_O_Å": 0.973, "next_O_Å": 2.39, "between_those_O_Å": 3.35, "nearest_O's_metals": "Ga at 1.85 Å (4 O), Zn at 2.03 Å (4 O)", "Bader_charge_e": 0.59}]}, "end_over_the_start_eV": {"r²SCAN": 1.0, "HSE06": 0.97, "DD-PBE0": 0.96, "HISS": 1.05, "HSE06, relaxed": 0.95}, "barrier_eV": {"r²SCAN": 1.19, "HSE06": 1.11, "DD-PBE0": 1.06, "HISS": 1.09, "HSE06, relaxed": 1.11}, "barrier's_range_across_methods": {"eV": 0.13, "percent_of_their_mean": 12}, "zero-point_change_eV": 0.04, "rates": {"100 °C": {"prefactor_THz": 1.0, "log10_of_the_rate_per_second": {"r²SCAN": -4.1, "HSE06": -3.1, "DD-PBE0": -2.4, "HISS": -2.7, "HSE06, relaxed": -2.9}, "range_in_decades": 1.8, "H's_rate_over_D's": 1.4}, "250 °C": {"prefactor_THz": 1.2, "log10_of_the_rate_per_second": {"r²SCAN": 0.6, "HSE06": 1.4, "DD-PBE0": 1.9, "HISS": 1.6, "HSE06, relaxed": 1.4}, "range_in_decades": 1.2, "H's_rate_over_D's": 1.4}, "400 °C": {"prefactor_THz": 1.4, "log10_of_the_rate_per_second": {"r²SCAN": 3.2, "HSE06": 3.8, "DD-PBE0": 4.2, "HISS": 4.0, "HSE06, relaxed": 3.9}, "range_in_decades": 1.0, "H's_rate_over_D's": 1.3}}, "notes": ["In HISS there is little or no barrier back, so the end wouldn't last."]}, {"hop": "the proton moves to another O", "saddles_on_the_way": 2, "H_moves_Å": [5.42], "film's_change": {"furthest_move": "O by 0.82 Å", "move_over_0.5_Å": "3 O and 1 Zn", "bonds_broken": "2 Ga–O and 2 Zn–O", "bonds_made": "3 Ga–O and 1 Zn–O"}, "saddle": {"its_unstable_mode_moves_most": "H", "hydrogen": [{"nearest_O_Å": 1.205, "next_O_Å": 1.33, "between_those_O_Å": 2.53, "nearest_O's_metals": "Ga at 1.87 Å (4 O), Ga at 1.96 Å (4 O), Zn at 2.12 Å (4 O)", "Bader_charge_e": 0.61}], "atoms_within_3.5_Å_of_the_moving_H_xyz": "H 0.00 0.00 0.00; O 0.80 -0.50 0.75; O -0.72 0.77 -0.82; Ga 0.49 2.24 -0.60; Ga 0.05 -2.18 1.09; Ga 2.43 -0.07 -0.26; O -1.33 -2.13 -0.06; O -1.93 0.10 1.65; Ga -2.21 1.35 0.23; O 1.81 1.02 -1.63; O 1.58 2.00 0.88; Zn 1.15 0.87 2.34; O 1.98 -1.51 -1.42; Ga 1.15 -0.33 -2.81; O -1.02 3.06 0.30; Ga -2.89 -1.41 0.67; O -0.65 -0.58 -3.28; O -3.43 -0.02 -0.38", "imaginary_wavenumber_cm⁻¹": 1068}, "end": {"hydrogen_is": "a hydroxyl", "hydrogen": [{"nearest_O_Å": 0.976, "next_O_Å": 2.17, "between_those_O_Å": 3.06, "nearest_O's_metals": "Ga at 1.95 Å (5 O), Ga at 2.07 Å (5 O), Zn at 2.12 Å (4 O)", "Bader_charge_e": 0.61}]}, "end_over_the_start_eV": {"r²SCAN": 0.02, "HSE06": -0.02, "DD-PBE0": -0.06, "HISS": -0.07, "HSE06, relaxed": -0.03}, "barrier_eV": {"r²SCAN": 1.27, "HSE06": 1.28, "DD-PBE0": 1.3, "HISS": 1.39, "HSE06, relaxed": 1.28}, "barrier's_range_across_methods": {"eV": 0.12, "percent_of_their_mean": 9}, "zero-point_change_eV": -0.09, "rates": {"100 °C": {"prefactor_THz": 57.0, "log10_of_the_rate_per_second": {"r²SCAN": -3.4, "HSE06": -3.5, "DD-PBE0": -3.8, "HISS": -5.1, "HSE06, relaxed": -3.5}, "range_in_decades": 1.6, "H's_rate_over_D's": 5.4}, "250 °C": {"prefactor_THz": 14.0, "log10_of_the_rate_per_second": {"r²SCAN": 0.9, "HSE06": 0.8, "DD-PBE0": 0.7, "HISS": -0.3, "HSE06, relaxed": 0.8}, "range_in_decades": 1.2, "H's_rate_over_D's": 3.2}, "400 °C": {"prefactor_THz": 7.2, "log10_of_the_rate_per_second": {"r²SCAN": 3.3, "HSE06": 3.3, "DD-PBE0": 3.1, "HISS": 2.4, "HSE06, relaxed": 3.3}, "range_in_decades": 0.9, "H's_rate_over_D's": 2.5}}}]}, {"charge": "−1", "start": {"hydrogen_is": "H on metal", "hydrogen": [{"nearest_O_Å": 2.351, "its_metals": "Ga at 1.55 Å (4 O)", "Bader_charge_e": -0.41}]}, "search": "22 relaxations at neighbouring places, 16 NEBs and 23 saddles", "ionising": "It can give electrons to the conduction band, as it becomes a hydroxyl. In r²SCAN the lowest such way found has its top 1.36 eV over the start. That is only an upper bound, and has no rate, since the band lies well over its true edge at this k-point.", "hops": [{"hop": "H moves among the metals", "saddles_on_the_way": 1, "H_moves_Å": [2.75], "film's_change": {"furthest_move": "O by 0.98 Å", "move_over_0.5_Å": "4 O and 2 Ga", "bonds_broken": "4 Ga–O and 1 Zn–O", "bonds_made": "2 Ga–O"}, "saddle": {"its_unstable_mode_moves_most": "H", "hydrogen": [{"nearest_O_Å": 2.077, "its_metals": "Ga at 1.55 Å (4 O)", "Bader_charge_e": -0.38}], "atoms_within_3.5_Å_of_the_moving_H_xyz": "H 0.00 0.00 0.00; Ga -0.36 1.45 -0.39; O 0.27 -0.06 2.06; O 0.62 0.76 -2.14; Ga 1.51 -0.80 -1.80; O 1.09 -2.25 -0.66; O -1.42 -1.36 -1.86; O -2.15 1.34 -1.06; O 0.14 2.52 1.14; Ga -0.72 -2.69 -0.73; Ga 1.46 -1.37 2.10; O -1.54 -2.52 0.89; Ga -2.89 -0.29 -1.39; Ga 0.77 1.70 2.67; O 0.00 3.11 -1.38", "imaginary_wavenumber_cm⁻¹": 103}, "end": {"hydrogen_is": "H on metal", "hydrogen": [{"nearest_O_Å": 2.224, "its_metals": "Ga at 1.66 Å (4 O), Ga at 2.00 Å (4 O)", "Bader_charge_e": -0.47}]}, "end_over_the_start_eV": {"r²SCAN": 0.9, "HSE06": 0.84, "DD-PBE0": 0.8, "HISS": 0.76, "HSE06, relaxed": 0.84}, "barrier_eV": {"r²SCAN": 1.06, "HSE06": 1.03, "DD-PBE0": 1.01, "HISS": 0.98, "HSE06, relaxed": 1.03}, "barrier's_range_across_methods": {"eV": 0.09, "percent_of_their_mean": 8}, "zero-point_change_eV": 0.01, "rates": {"100 °C": {"prefactor_THz": 5.7, "log10_of_the_rate_per_second": {"r²SCAN": -1.6, "HSE06": -1.1, "DD-PBE0": -0.9, "HISS": -0.5, "HSE06, relaxed": -1.1}, "range_in_decades": 1.2, "H's_rate_over_D's": 1.1}, "250 °C": {"prefactor_THz": 6.4, "log10_of_the_rate_per_second": {"r²SCAN": 2.6, "HSE06": 2.9, "DD-PBE0": 3.1, "HISS": 3.4, "HSE06, relaxed": 2.9}, "range_in_decades": 0.8, "H's_rate_over_D's": 1.1}, "400 °C": {"prefactor_THz": 6.7, "log10_of_the_rate_per_second": {"r²SCAN": 4.9, "HSE06": 5.1, "DD-PBE0": 5.3, "HISS": 5.5, "HSE06, relaxed": 5.1}, "range_in_decades": 0.6, "H's_rate_over_D's": 1.1}}}, {"hop": "from H on metal to a hydroxyl", "saddles_on_the_way": 2, "H_moves_Å": [3.71], "film's_change": {"furthest_move": "O by 1.20 Å", "move_over_0.5_Å": "3 O and 1 Zn", "bonds_broken": "4 Ga–O and 1 Zn–O", "bonds_made": "1 Ga–O and 1 Zn–O"}, "saddle": {"its_unstable_mode_moves_most": "H", "hydrogen": [{"nearest_O_Å": 1.3, "next_O_Å": 2.62, "between_those_O_Å": 3.17, "nearest_O's_metals": "Ga at 1.82 Å (4 O), Zn at 1.92 Å (4 O)", "Bader_charge_e": 0.11}], "atoms_within_3.5_Å_of_the_moving_H_xyz": "H 0.00 0.00 0.00; O -0.88 0.24 -0.93; Ga 1.51 -0.04 0.62; Ga -1.23 -1.54 -1.01; Zn -1.52 1.72 0.10; O -0.60 1.79 1.82; O 2.40 -0.33 -1.17; O 0.40 -2.42 -1.26; Ga 1.37 0.69 -2.43; O -2.22 -2.00 0.42; O 2.21 1.65 1.40; O 1.75 2.22 -1.26; O 2.65 -0.83 1.90; O -0.76 -1.34 3.00; O -0.23 1.29 -3.18", "imaginary_wavenumber_cm⁻¹": 835}, "end": {"hydrogen_is": "a hydroxyl", "hydrogen": [{"nearest_O_Å": 0.986, "next_O_Å": 1.61, "between_those_O_Å": 2.52, "nearest_O's_metals": "Ga at 1.89 Å (4 O), Zn at 1.90 Å (4 O)", "Bader_charge_e": 0.63}], "trapped_electrons": {"of_the_highest_filled_level": "Ga with 3 O has 34% (and gains 0.95 e), Ga with 4 O has 10% (and gains 0.22 e)", "closest_of_those_metals": "Ga–Ga at 2.65 Å, against 3.28 in the perfect film"}}, "end_over_the_start_eV": {"r²SCAN": 0.88, "HSE06": 0.85, "DD-PBE0": 0.91, "HISS": 0.96, "HSE06, relaxed": 0.86}, "barrier_eV": {"r²SCAN": 1.45, "HSE06": 1.53, "DD-PBE0": 1.6, "HISS": 1.68, "HSE06, relaxed": 1.53}, "barrier's_range_across_methods": {"eV": 0.23, "percent_of_their_mean": 14}, "zero-point_change_eV": -0.08, "other_saddles_that_slow_it": [{"over_r²SCAN's_highest_eV": {"r²SCAN": -0.1, "HSE06": -0.19, "DD-PBE0": -0.19, "HISS": -0.15}, "imaginary_wavenumber_cm⁻¹": 165, "zero-point_change_eV": 0.04, "prefactor_THz": {"100 °C": 15.0, "250 °C": 29.0, "400 °C": 43.0}}], "rates": {"100 °C": {"prefactor_THz": 910.0, "log10_of_the_rate_per_second": {"HSE06": -5.8, "DD-PBE0": -6.8, "HISS": -7.8, "HSE06, relaxed": -5.8}, "range_in_decades": 2.1, "H's_rate_over_D's": 1.1}, "250 °C": {"prefactor_THz": 530.0, "log10_of_the_rate_per_second": {"HSE06": -0.2, "DD-PBE0": -0.8, "HISS": -1.6, "HSE06, relaxed": -0.1}, "range_in_decades": 1.5, "H's_rate_over_D's": 1.1}, "400 °C": {"prefactor_THz": 410.0, "log10_of_the_rate_per_second": {"HSE06": 3.0, "DD-PBE0": 2.5, "HISS": 1.8, "HSE06, relaxed": 3.0}, "range_in_decades": 1.2, "H's_rate_over_D's": 1.1}}, "notes": ["At the saddle, in r²SCAN, the highest filled level lies over the conduction edge or within 0.3 eV of it, so in a larger cell the band may take its electrons.", "Its rates, and H's over D's (in r²SCAN), count the other saddle given too, while the barrier and the prefactor beside them are those of r²SCAN's highest alone. A height over it is from single points at both saddles, as the search left them, with spin tested only at a narrow gap. Relaxed HSE06 takes HSE06's."]}]}], "note_on_the_runs": "A run of rough relaxations has up to four, with the time of all and the steps of the longest.", "run_times": ["rough r²SCAN relaxations of a search, in our DFT code, 11 runs (175 atoms): 177 to 1,826 s each on 4 vCPUs (AMD EPYC, Intel Xeon).", "rough r²SCAN bands, with their saddles and descents, in our DFT code, 40 runs (175 atoms): 154 to 8,778 s each on 4 vCPUs (AMD EPYC, Intel Xeon).", "r²SCAN saddle search and single point, in our DFT code, 6 runs (175 atoms): 181 to 313 s each on 8 vCPUs (AMD EPYC, Intel Xeon).", "single points in HSE06, DD-PBE0, HISS, with the search for lower states, in our DFT code, 9 runs (175 atoms): 617 to 7,268 s each on 16 vCPUs (AMD EPYC 9755, AMD EPYC 9R45, Intel Xeon 6975P-C).", "HSE06 saddle search and single point, in our DFT code, 4 runs (175 atoms): 521 to 2,072 s each on 16 vCPUs (AMD EPYC 9R45, Intel Xeon 6975P-C, Intel Xeon Platinum 8259CL).", "r²SCAN relaxation and single point, in our DFT code, 5 runs (175 atoms): 154 to 327 s each on 8 vCPUs (AMD EPYC, Intel Xeon).", "HSE06 relaxation and single point, in our DFT code, 5 runs (175 atoms): 599 to 1,183 s each on 16 vCPUs (AMD EPYC 9755, Intel Xeon 6975P-C, Intel Xeon Platinum 8488C).", "the whole cell's rough r²SCAN force constants, by finite differences, in our DFT code, 6 runs (175 atoms): 4,590 to 8,423 s each on 16 vCPUs (AMD EPYC, AMD EPYC 9755, Intel Xeon).", "HSE06 saddle search and single point, in our DFT code (175 atoms): 29 s on one H100.", "rough r²SCAN bands, with their saddles and descents, in our DFT code, 2 runs (175 atoms): 382 to 676 s each on 8 vCPUs (AMD EPYC).", "single points in HSE06, DD-PBE0, HISS, with the search for lower states, in our DFT code (175 atoms): 61 s on one H100.", "the whole cell's rough r²SCAN force constants, by finite differences, in our DFT code, 2 runs (175 atoms): 170 to 188 s each on one H100.", "single points in r²SCAN, HSE06, DD-PBE0, HISS, with the search for lower states, in our DFT code, 4 runs (175 atoms): 68 to 158 s each on one H100."]}